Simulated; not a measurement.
{"formula": "Fe2MnSn", "space_group": "I4mm", "property": "magnetic ground state among collinear orders", "method": {"name": "r²SCAN", "program": "dft", "known_error": "On metals of V to Ni other than oxides and halides in our tests, it told rightly whether a magnet has a net moment or is an antiferromagnet in 82 of 96, made strong magnets' net moments 14% too large on average, and gave moments to 13 of 22 that have no magnetic order. Its competing phases and elements may have used any of our builds. Put on one zero, their energies agreed within 0.13 meV per atom in nine of ten, but about one magnetic run in fifty ended in another state."}, "notes": ["The moments are spins alone, and a site's is that within a sphere whose radius is about 0.4 of its atom's shortest bond.", "The values with spin–orbit coupling rest on a further run, with no atom moved and the spins started along c. All the others leave it out.", "r²SCAN puts the magnetic metals Cr, Fe and Co too low in energy beside many of their compounds, so one that has been made can seem unstable, most of all where that element is among its competing phases. r²SCAN puts grey tin, the reference for Sn, about 0.1 eV per atom too far below white tin, the metal (against the real difference in Mehl et al., arXiv:2010.07168). So a metal's formation energy can be about 0.1 eV too high for each Sn atom, as our fit to measured intermetallics also finds, with a wide scatter. That changes its energy above the hull only where elemental Sn is a competing phase.", "Plain r²SCAN's moments in the antiferromagnetic metals that we tested were about right where the measured ones are large, but 1 to 2 μB too high where those are about 2 μB or less. Plain r²SCAN also gives moments, small or large, to many metals that have no magnetic order."], "caution": "Some of these results are doubtful; see the notes after them.", "structure": {"cell": {"a": 3.893, "c": 7.733}, "sites": [["Fe", "4b", 0, 0.5, 0], ["Mn", "2a", 0, 0, 0.2447], ["Sn", "2a", 0, 0, 0.7509]], "relaxed_in": "r²SCAN", "starting_structure": "a calculated one from the Alexandria database"}, "values": {"magnetic_order": "antiferromagnetic", "net_moment_μB_per_formula_unit": 0.0, "site_moments_μB": {"Fe": [2.73, -2.73], "Mn": [3.73, -3.73], "Sn": [0.03, -0.03]}, "with_spin_orbit": {"sizes_of_spin_moments_μB": {"Fe": 2.73, "Mn": 3.73}}, "without_it_on_the_same_k_points": {"sizes_of_spin_moments_μB": {"Fe": 2.74, "Mn": 3.73}}, "list_of_orders": [{"order": "the ground state's order (spins opposed in none of the Fe–Mn pairs at 2.71 Å, none of the Fe–Fe pairs at 2.75 Å and all of the Fe–Mn pairs at 2.77 Å)", "energy_meV_per_magnetic_atom": -21}, {"order": "spins opposed in all of the Fe–Mn pairs at 2.71 Å, none of the Fe–Fe pairs at 2.75 Å and none of the Fe–Mn pairs at 2.77 Å", "energy_meV_per_magnetic_atom": -14.8}, {"order": "parallel spins", "energy_meV_per_magnetic_atom": 0}, {"order": "Fe opposed to Mn (spins opposed in all of the Fe–Mn pairs at 2.71 Å, none of the Fe–Fe pairs at 2.75 Å and all of the Fe–Mn pairs at 2.77 Å)", "energy_meV_per_magnetic_atom": 58}]}, "measured": ["Measured on Fe2MnSn (P63/mmc): saturation moment per atom 1.468 μB (polycrystal, 10 K)."], "ground_state": {"method": "r²SCAN", "program": "dft", "energy_above_hull_meV_per_atom": 132}, "notes_on_the_results": {"notes": ["By their coarse meshes of k-points, the list's energies can be several meV off.", "The crystal's structure is within 0.1 Å of space group I4/mmm.", "The crystal's relaxation began in space group Fm-3m with 4 atoms in the primitive cell, and didn't keep that symmetry.", "Spins are parallel out to 2.75 Å, and opposed in all of the Fe–Mn pairs at 2.77 Å and in all of the Fe–Fe pairs at 3.87 Å. The spins form (001) layers 2.0 Å apart, two up and two down. In the usual cubic axes of the undistorted crystal, they are (100) layers.", "This is the lowest state found from 20 collinear starts. The list's distances and energies, per Fe or Mn atom, are from rougher runs with fewer k-points, on one structure close to the final one. With the two compared states relaxed and with the full k-points, this state lies 16.1 meV per Fe or Mn atom below parallel spins. The list leaves out further states, from +102 up.", "Parallel spins gain 121 meV per Fe or Mn atom by a distortion that changes the crystal's symmetry, to which an opposed order led, and the comparison allows for that."]}}